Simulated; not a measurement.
{"material": "amorphous SiO₂/largely crystalline HfO₂ with an oxide layer of 50% Ba and 50% Po", "family": "dipole layers between amorphous silica and largely crystalline hafnia", "design": {"dopant": "Ba", "codopant": "Po", "share": 50}, "added_cations_1e14_per_cm2": {"Ba": 3.63, "Po": 3.63}, "method": "Learned potentials made this structure. NEP89 quenched the two films, and PET-MAD relaxed them, and then, with every mass set to 25 u, melted the middle of the stack at 5000 K, held it at 3200 K for 4.5 ps, cooled it to 1400 K in 9 ps and then to 100 K, and relaxed it. r²SCAN at 500 eV (PAW, Γ point, dipole correction) then relaxed it for up to 12 steps, towards 0.12 eV/Å. Atoms tagged 0 stayed where the potentials put them, and those tagged 2 moved as one body. The undoped stacks' and crystalline oxides' values were calculated beforehand in the DFT code, with the same PAW files. A threshold shift is the vacuum step of a blank, which is the same stack with a layer of HfO₂, less this stack's.", "check_against_measurements": "This method missed its check: for six elements, differences between mean shifts were 0.32 V off, where 0.25 was allowed and predicting no change gives 0.44. That supports a large change's direction, and not its size. The other quantities are unchecked. No measured shift was compared for Ba. No measured shift was compared for Po.", "limits": "There is no silicon channel, gate metal or fixed charge, and the layer was put at the interface by hand. The potentials have no explicit long-range electrostatics. PET-MAD's energies favour large dipoles more than r²SCAN's do, so it probably exaggerates differences between layers. The slab's free faces can set its gap. The melt's height is fixed by an assumed volume for each oxide, which the added thickness mostly repeats.", "note": "This is one small glass. Its step scatters from glass to glass by 0.6 to 1.2 V, depending on the layer, so only the mean of many is a prediction. A state's shares are as the DFT code divides it among the atoms, and another division would give other shares.", "zero_of_the_shifts": "The blank only adds HfO₂ to HfO₂, which should shift nothing, yet its vacuum step lies 0.26 ± 0.05 V from that of the stack with no layer, for an unknown cause. So the zero of these shifts is unsure by about that much, and those from the blank were mostly more negative than the measured ones.", "threshold_shift_of_all_cells_V": {"mean": -1.152, "standard_error": 0.073, "cells": 127, "mean_from_the_stack_with_no_layer": -0.888}, "r2SCAN": {"vacuum_step_hafnia_less_silica_eV": 0.4, "slab_gap_eV": 2.683, "highest_filled_state_shares": {"O": 0.95, "Si": 0.0, "Hf": 0.05, "Ba": 0.0, "Po": 0.0}, "lowest_empty_state_shares": {"O": 0.48, "Si": 0.05, "Hf": 0.03, "Ba": 0.01, "Po": 0.43}, "threshold_shift_V": -1.689, "largest_force_left_eV_per_angstrom": 0.081, "dopants": {"Ba": {"effective_coordination_number": 5.5, "oxygen_bond_angstrom": 2.689, "share_of_its_oxygens_on_Si": 0.58, "share_of_its_oxygens_on_Hf": 0.58}, "Po": {"effective_coordination_number": 4.2, "oxygen_bond_angstrom": 2.125, "share_of_its_oxygens_on_Si": 0.47, "share_of_its_oxygens_on_Hf": 0.68}}, "Si_O_Si_bridges": 39, "oxygens_on_one_Si": 18, "O_O_bonds": 0}, "structure_from_the_learned_potentials": {"cell_angstrom": [10.5, 10.5, 30.0], "elements": "O O O Si O Si Si Si Si O O O Si O O Si O O Si O Si O O Si O Si O Si O Si O O O O O Si O O Si O Si O O O O O O Si O O O O O O O Si O Si Si Si Si O Si O O O O O Si O O O O Hf O Hf Hf O O O O O O O O O Hf Hf O O O Hf O Hf O O O O Hf O Hf O O O Hf O Hf Hf O O O O Hf Hf Hf O Hf Hf O Hf O O O Hf Hf Hf O O O Hf O Hf O O O O O O O O Hf O O O O O O Ba Ba Ba O Po O O Po Ba O O Po O O O O Po", "tags": "10100111100101111100001100001000111111010101001000010001111010110101010022122122122221112121112222212211211121221221111211112212122111212111122211111111111111111111", "positions_angstrom": [[1.837, 7.282, 10.632], [8.64, 5.703, 7.701], [2.061, 9.788, 9.441], [5.654, 4.928, 6.891], [6.681, 10.021, 9.0], [5.972, 0.926, 9.273], [5.39, 6.138, 16.775], [4.056, 4.304, 14.685], [0.903, 5.956, 10.317], [6.353, 4.644, 8.337], [8.553, 8.902, 7.583], [9.543, 6.271, 19.168], [1.719, 0.686, 8.682], [6.345, 8.921, 11.644], [8.87, 3.694, 16.857], [9.818, 2.43, 16.404], [4.73, 0.352, 10.192], [9.158, 1.549, 15.205], [2.967, 1.622, 6.113], [2.766, 3.223, 5.802], [8.082, 9.222, 9.08], [2.188, 3.916, 8.171], [7.88, 7.818, 9.878], [2.335, 3.381, 9.693], [8.873, 7.211, 5.554], [7.969, 4.474, 8.548], [9.904, 9.843, 5.542], [2.728, 4.519, 6.755], [4.605, 3.059, 15.53], [0.227, 0.651, 6.083], [0.451, 7.987, 6.923], [4.494, 1.259, 5.619], [8.338, 4.464, 10.086], [9.086, 10.172, 9.86], [10.066, 5.963, 11.215], [2.651, 8.274, 9.579], [1.509, 1.926, 9.769], [1.422, 7.623, 13.948], [8.563, 2.838, 6.16], [3.847, 3.147, 10.222], [8.208, 5.837, 6.13], [6.7, 2.027, 10.208], [2.876, 1.287, 7.707], [7.507, 6.381, 11.894], [8.455, 3.114, 7.774], [5.592, 3.574, 6.026], [4.625, 5.691, 15.364], [9.53, 8.482, 6.369], [0.432, 0.506, 7.698], [6.58, 5.996, 6.083], [1.726, 0.815, 5.42], [4.492, 5.866, 18.129], [4.114, 5.325, 7.017], [0.811, 6.047, 8.709], [7.326, 1.817, 5.744], [1.505, 4.521, 15.831], [5.312, 0.447, 15.376], [0.814, 7.476, 15.403], [4.877, 9.51, 11.101], [1.43, 6.865, 7.457], [7.702, 7.962, 11.485], [1.761, 5.754, 6.306], [8.627, 5.229, 11.543], [1.616, 4.507, 10.638], [8.563, 4.352, 5.474], [2.455, 4.485, 14.465], [5.712, 1.647, 7.858], [4.1, 8.315, 10.323], [5.797, 2.002, 6.287], [4.315, 9.785, 12.591], [2.737, 7.598, 8.088], [9.898, 2.016, 5.779], [8.204, 3.013, 22.766], [9.678, 10.012, 24.151], [9.643, 0.975, 20.327], [9.68, 3.012, 24.151], [1.841, 8.262, 23.047], [2.512, 1.065, 16.757], [0.474, 4.76, 24.518], [2.954, 6.512, 22.763], [1.902, 8.134, 16.537], [5.675, 6.514, 22.569], [8.533, 1.264, 24.579], [3.282, 4.762, 24.577], [8.202, 6.516, 22.767], [8.886, 8.561, 12.377], [5.661, 3.316, 20.369], [0.621, 6.648, 20.412], [0.473, 8.263, 24.521], [0.614, 5.89, 15.812], [5.674, 10.013, 22.57], [4.308, 1.664, 17.034], [6.835, 5.427, 16.707], [8.378, 8.134, 19.514], [0.427, 3.012, 22.563], [5.722, 1.262, 24.526], [2.956, 3.013, 22.762], [8.533, 8.265, 24.579], [4.428, 3.011, 24.153], [6.656, 1.323, 17.408], [7.091, 1.264, 23.055], [3.281, 1.263, 24.576], [7.046, 6.657, 18.901], [4.374, 8.004, 19.818], [7.093, 4.763, 23.053], [1.509, 3.08, 18.939], [5.643, 6.555, 20.394], [0.514, 9.887, 20.422], [0.425, 10.011, 22.564], [6.876, 4.85, 20.933], [0.425, 6.513, 22.564], [8.534, 4.765, 24.578], [3.387, 7.87, 18.124], [7.089, 8.264, 23.056], [1.843, 4.761, 23.047], [9.929, 1.427, 17.692], [2.845, 4.521, 18.998], [5.958, 0.144, 13.555], [6.754, 1.544, 20.707], [4.425, 10.012, 24.154], [5.06, 7.764, 16.746], [1.378, 4.766, 20.864], [9.726, 8.26, 20.933], [8.152, 4.868, 18.384], [1.842, 1.263, 23.047], [9.678, 6.513, 24.15], [7.288, 9.332, 14.582], [5.722, 4.762, 24.523], [8.491, 4.04, 12.569], [4.426, 6.511, 24.153], [5.677, 3.012, 22.569], [8.055, 1.591, 19.103], [0.622, 3.173, 15.788], [4.613, 10.132, 17.814], [3.28, 8.262, 24.575], [1.748, 8.287, 20.983], [0.473, 1.263, 24.518], [6.951, 8.091, 20.972], [2.067, 6.497, 18.942], [9.154, 3.414, 19.577], [0.356, 2.739, 20.413], [2.953, 10.013, 22.763], [8.202, 10.014, 22.766], [5.721, 8.262, 24.528], [4.258, 2.648, 18.878], [7.806, 0.745, 12.953], [9.964, 8.406, 15.583], [9.268, 1.779, 10.999], [7.274, 3.431, 14.847], [4.297, 10.484, 20.403], [5.405, 1.943, 12.759], [6.452, 9.807, 16.976], [4.677, 4.489, 13.164], [1.682, 1.122, 20.95], [9.129, 9.891, 13.996], [3.57, 7.198, 13.221], [2.58, 4.491, 17.002], [2.131, 9.658, 18.787], [5.511, 3.421, 11.456], [7.568, 9.912, 18.857], [6.833, 3.393, 18.766], [4.293, 4.853, 20.492], [10.156, 9.189, 18.66], [0.939, 10.134, 17.157]]}, "structure_after_r2SCAN": {"cell_angstrom": [10.5, 10.5, 30.0], "elements": "O O O Si O Si Si Si Si O O O Si O O Si O O Si O Si O O Si O Si O Si O Si O O O O O Si O O Si O Si O O O O O O Si O O O O O O O Si O Si Si Si Si O Si O O O O O Si O O O O Hf O Hf Hf O O O O O O O O O Hf Hf O O O Hf O Hf O O O O Hf O Hf O O O Hf O Hf Hf O O O O Hf Hf Hf O Hf Hf O Hf O O O Hf Hf Hf O O O Hf O Hf O O O O O O O O Hf O O O O O O Ba Ba Ba O Po O O Po Ba O O Po O O O O Po", "tags": "10100111100101111100001100001000111111010101001000010001111010110101010022122122122221112121112222212211211121221221111211112212122111212111122211111111111111111111", "positions_angstrom": [[1.782, 7.298, 10.632], [8.64, 5.703, 7.701], [2.047, 9.786, 9.434], [5.654, 4.928, 6.891], [6.681, 10.021, 9.0], [5.969, 0.93, 9.285], [5.254, 6.191, 16.722], [3.907, 4.372, 14.621], [0.867, 5.956, 10.321], [6.353, 4.644, 8.337], [8.553, 8.902, 7.583], [9.413, 6.31, 19.14], [1.719, 0.686, 8.682], [6.29, 8.874, 11.601], [8.755, 3.666, 16.849], [9.726, 2.439, 16.352], [4.72, 0.329, 10.183], [9.056, 1.501, 15.194], [2.967, 1.622, 6.113], [2.766, 3.223, 5.802], [8.082, 9.222, 9.08], [2.188, 3.916, 8.171], [7.869, 7.813, 9.857], [2.314, 3.383, 9.697], [8.873, 7.211, 5.554], [7.969, 4.474, 8.548], [9.904, 9.843, 5.542], [2.728, 4.519, 6.755], [4.423, 3.127, 15.48], [0.227, 0.651, 6.083], [0.451, 7.987, 6.923], [4.494, 1.259, 5.619], [8.347, 4.438, 10.08], [9.095, 10.158, 9.863], [10.027, 5.952, 11.218], [2.62, 8.266, 9.579], [1.496, 1.926, 9.759], [1.113, 7.809, 13.904], [8.563, 2.838, 6.16], [3.82, 3.169, 10.236], [8.208, 5.837, 6.13], [6.667, 2.045, 10.22], [2.876, 1.287, 7.707], [7.437, 6.339, 11.83], [8.455, 3.114, 7.774], [5.592, 3.574, 6.026], [4.515, 5.75, 15.282], [9.53, 8.482, 6.369], [0.432, 0.506, 7.698], [6.58, 5.996, 6.083], [1.726, 0.815, 5.42], [4.308, 5.875, 18.02], [4.114, 5.325, 7.017], [0.811, 6.047, 8.709], [7.326, 1.817, 5.744], [1.315, 4.598, 15.75], [5.198, 0.542, 15.329], [0.593, 7.548, 15.389], [4.843, 9.479, 11.086], [1.43, 6.865, 7.457], [7.646, 7.926, 11.463], [1.761, 5.754, 6.306], [8.591, 5.209, 11.544], [1.575, 4.506, 10.628], [8.563, 4.352, 5.474], [2.307, 4.611, 14.403], [5.712, 1.647, 7.858], [4.066, 8.289, 10.307], [5.797, 2.002, 6.287], [4.255, 9.768, 12.566], [2.737, 7.598, 8.088], [9.898, 2.016, 5.779], [8.069, 3.04, 22.746], [9.543, 10.039, 24.131], [9.516, 1.018, 20.278], [9.545, 3.039, 24.131], [1.706, 8.289, 23.028], [2.366, 1.109, 16.707], [0.339, 4.787, 24.499], [2.819, 6.539, 22.743], [1.757, 8.113, 16.463], [5.54, 6.541, 22.549], [8.398, 1.291, 24.56], [3.147, 4.789, 24.557], [8.067, 6.542, 22.747], [8.793, 8.508, 12.401], [5.519, 3.365, 20.348], [0.484, 6.679, 20.407], [0.338, 8.29, 24.502], [0.377, 5.938, 15.686], [5.539, 10.04, 22.55], [4.149, 1.712, 16.996], [6.696, 5.462, 16.662], [8.243, 8.157, 19.489], [0.292, 3.039, 22.543], [5.587, 1.289, 24.506], [2.821, 3.04, 22.743], [8.398, 8.292, 24.56], [4.293, 3.038, 24.133], [6.625, 1.397, 17.331], [6.956, 1.291, 23.035], [3.146, 1.29, 24.556], [6.899, 6.676, 18.872], [4.253, 8.021, 19.739], [6.958, 4.79, 23.033], [1.406, 3.073, 18.911], [5.521, 6.597, 20.397], [0.382, 9.927, 20.413], [0.29, 10.038, 22.544], [6.748, 4.882, 20.897], [0.29, 6.54, 22.544], [8.399, 4.792, 24.559], [3.218, 7.865, 18.085], [6.954, 8.291, 23.036], [1.708, 4.788, 23.028], [9.936, 1.435, 17.63], [2.696, 4.549, 18.957], [5.857, 0.168, 13.551], [6.612, 1.577, 20.648], [4.29, 10.039, 24.134], [4.933, 7.814, 16.702], [1.25, 4.784, 20.818], [9.593, 8.292, 20.897], [8.02, 4.902, 18.376], [1.707, 1.29, 23.027], [9.543, 6.54, 24.131], [7.146, 9.328, 14.574], [5.588, 4.789, 24.504], [8.404, 4.022, 12.568], [4.291, 6.538, 24.134], [5.542, 3.039, 22.549], [7.922, 1.642, 19.101], [0.467, 3.227, 15.652], [4.522, 10.252, 17.795], [3.145, 8.289, 24.555], [1.612, 8.318, 20.949], [0.338, 1.29, 24.499], [6.819, 8.128, 20.936], [1.917, 6.53, 18.922], [9.042, 3.444, 19.536], [0.246, 2.779, 20.396], [2.818, 10.04, 22.744], [8.067, 10.04, 22.747], [5.586, 8.289, 24.508], [4.129, 2.705, 18.809], [7.709, 0.723, 12.922], [9.742, 8.46, 15.643], [9.206, 1.766, 11.069], [7.121, 3.434, 14.904], [4.148, 10.497, 20.401], [5.301, 1.968, 12.736], [6.341, 9.898, 16.975], [4.523, 4.522, 13.086], [1.55, 1.142, 20.917], [8.996, 9.855, 14.002], [3.326, 7.324, 13.358], [2.341, 4.595, 16.954], [2.008, 9.673, 18.743], [5.449, 3.446, 11.481], [7.425, 9.939, 18.817], [6.699, 3.443, 18.745], [4.163, 4.904, 20.429], [10.018, 9.257, 18.62], [0.794, 10.193, 17.153]]}, "run_times": ["melt and quench of 2 cells with the learned potential PET-MAD, 64 runs (164 atoms): 2,503 to 6,316 s each on 4 vCPUs (AMD EPYC, Intel Xeon).", "r²SCAN relaxation, 127 runs (164 atoms): 469 to 2,619 s each on 16 vCPUs (AMD EPYC, Intel Xeon).", "HSE06 single point, 4 runs (164 atoms): 750 to 1,124 s each on 16 vCPUs (AMD EPYC, Intel Xeon)."]}